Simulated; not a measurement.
{"formula": "Ag6InBi", "space_group": "P-6m2", "property": "optical response and colour of a metal", "method": {"name": "r²SCAN", "program": "dft", "known_error": "In our tests on 21 metals, its reflectance near 633 nm missed the measured one by 4 percentage points in the median, but by 19 to 28 in copper, TiN and AuAl₂, and in an earlier test by 38 in VN."}, "notes": ["The spectrum is that of independent particles, without local fields or spin–orbit coupling. The free electrons' damping isn't calculated, but taken as 0.1 eV. The transitions between bands are smeared by 0.1 eV, and their lifetimes, which would smooth peaks and dips, are left out.", "A reflectance is a flat surface's at normal incidence, and the colour is that of its mirror reflection in daylight. They and ε are means over polarisations. The film is free-standing and has that mean ε, and the sunlight is AM1.5G. The sphere is far smaller than the wavelength, and a value for a range is a mean over photon energy.", "r²SCAN puts the filled d bands of Ag too high, so any transitions from them begin too low, in a true metal by some tenths of an eV.", "The lowest plasmon is taken as the first energy at which ε₁ rises through zero with an ε₂ under 2, or under 5 if that zero is sharp. The strongest peak of energy loss can lie far higher. Over 8 eV ε₁ often grazes zero, so the plasmon can be many eV wide, and another zero could have counted. Its energy hasn't been tested against measurement."], "structure": {"cell": {"a": 6.12, "c": 4.812}, "sites": [["Ag", "3j", 0.5095, 0.4905, 0], ["Ag", "3k", 0.8322, 0.1678, 0.5], ["In", "1a", 0, 0, 0], ["Bi", "1d", "1/3", "2/3", 0.5]], "relaxed_in": "r²SCAN", "starting_structure": "a calculated one from the Alexandria database"}, "values": {"unscreened_plasma_energy_of_free_electrons_eV": 5.61, "least_unscreened_plasma_energy_over_polarisations_eV": 5.48, "polarisation_of_plasmon_and_onset": "none, as they are those of the mean ε", "lowest_plasmon_eV": 9.79, "interband_onset_eV": null, "reflectance_percent": {"450 nm": 68, "550 nm": 66, "633 nm": 75, "650 nm": 76}, "permittivity_at_633_nm": {"ε1": -16, "ε2": 14}, "interband_ε2": {"0.5 eV": 87, "0.75 eV": 68, "1 eV": 64, "1.25 eV": 40, "1.5 eV": 28, "2 eV": 13, "3 eV": 8.3, "5 eV": 3.9}, "plasmonic_quality_−ε1/ε2_at_633_nm": 1.2, "colour_CIELAB": {"L*": 86, "a*": 4, "b*": 2, "C*": 4}, "sunlight_absorbed_by_an_opaque_piece_percent": 26, "daylight_through_a_10_nm_film_percent": 27, "width_of_hyperbolic_range_eV": 0.0, "absorption_of_a_small_sphere_in_water_um2_per_um3": {"400 to 700 nm": 18, "700 to 1350 nm": 2.7}, "mean_interband_ε2_from_800_to_2500_nm": 54}, "ground_state": {"method": "r²SCAN", "program": "dft", "energy_above_hull_meV_per_atom": 58, "magnetic_order": "none"}, "notes_on_the_results": {"notes": ["The free electrons' plasma energy is 5.61 eV (5.5 across c and 5.9 along c). The mean ε₁ first rises through zero at 8.09 eV, but with an ε₂ of 2.2 that is too damped to count as a plasmon. With such a loss a zero counts only if its width is under a fifth of its energy, and this one's width is more than that energy. The lowest zero that is sharp, or has little loss, is the plasmon at 9.79 eV.", "The mean ε₂ of the transitions between bands is already over 1 at 0.3 eV, the lowest energy that is looked at, so no onset is given. A clear window, in which it stays under 1 just above the plasmon, is looked for only where the plasmon lies under 5 eV.", "At 633 nm, by axis, ε is −14 + 15i across c and −21 + 12i along c. Depending on the polarisation, it reflects 71% across c and 82% along c, a contrast of 10 points by the unrounded values.", "The absorption of a small sphere of it in water has no strong, clear peak between 0.5 and 5 eV, but rises to 131 μm² per μm³ by 5 eV. The sphere's plasmon needs ε₁ near −3.5 and a small ε₂."]}, "run_times": {"this_property": ["r²SCAN single point with independent-particle optics (8 atoms, 441 k-points, 119 bands, k·p interpolation between the k-points): 44 s on 4 vCPUs (AMD EPYC)."]}}